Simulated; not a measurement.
{"formula": "Sc4Ta2Ge3C3", "space_group": "C2/c", "property": "relaxed structure and formation energy", "method": {"name": "r²SCAN", "program": "dft", "known_error": "On alloys and other crystals with few anions or none in our tests, it missed measured formation enthalpies by 0.05 eV per atom and volumes by 1.5% on average. Its competing phases and elements may have used any of our builds. Put on one zero, their energies agreed within 0.13 meV per atom in nine of ten, but about one magnetic run in fifty ended in another state."}, "notes": ["A learned potential took the relaxation's first steps, and DFT finished it. No distortion of lower symmetry was looked for, except any that an order of spins or orbitals brings, so the crystal may be unstable against one.", "The values with spin–orbit coupling rest on a further run, with no atom moved. All the others leave it out.", "The hull is built from a list of measured and predicted phases of these elements, in the same method. Most of those were relaxed by a learned potential and then loosely by DFT, which in a few left the potential's cell as it was.", "In our tests the cohesive energies of 22 transition metals missed by 0.4 eV per atom on average, and a compound carries its elements' errors in proportion.", "The states at the Fermi level are averaged over about 0.1 eV.", "A label such as Sc1 counts that element's sites, in the structure's order.", "The formation energy is relative to hcp Sc (ferromagnetic in r²SCAN, unlike the real metal; the moments lower that metal by about 40 meV per Sc atom), bcc Ta, diamond Ge and graphite.", "Our list of phases has no other structure of this formula, so none was compared."], "values": {"formation_energy_eV_per_atom": -0.797, "energy_above_hull_meV_per_atom": 65, "cohesive_energy_eV_per_atom": 6.34, "band_gap_eV": 0.0, "states_at_fermi_level_per_eV_per_atom": 0.32, "unenhanced_sommerfeld_coefficient_mJ_per_K2_per_mol_of_atoms": 0.76, "density_g_per_cm3": 7.08, "volume_Å3_per_atom": 15.56, "magnetic_order": "none", "formation_energy_with_spin_orbit_eV_per_atom": -0.796, "band_gap_with_spin_orbit_eV": 0.0, "states_at_fermi_level_with_spin_orbit_per_eV_per_atom": 0.32, "dimensions_of_bonding": 3, "is_polar": false, "nearest_neighbours_Å": {"Ta–C": 2.13, "Sc–C": 2.31, "Ge–Ge": 2.77}, "neighbours": {"Sc1 and Sc2": "3 C at 2.31 Å, 3 Ge at 2.88 to 2.94 Å, 4 Ta at 3.04 to 3.36 Å and 5 Sc at 3.16 to 3.36 Å", "Ta": "3 C (1 at 2.13 and 2 at 2.14 Å), 3 Ge (1 at 2.77, 1 at 2.78 and 1 at 2.80 Å), 1 Ta at 2.92 Å and 8 Sc at 3.04 to 3.36 Å", "Ge1 and Ge2": "2 Ge at 2.77 to 2.79 Å, 2 Ta at 2.77 to 2.80 Å and 4 Sc at 2.88 to 2.94 Å", "C1": "2 Ta at 2.13 Å and 4 Sc at 2.31 Å [CTa₂Sc₄ octahedron, angles 86 to 94°]", "C2": "2 Ta at 2.14 Å and 4 Sc at 2.31 Å [CTa₂Sc₄ octahedron, angles 86 to 98°]"}, "lowest_mixture_of_other_formulas": [{"formula": "ScGe", "space_group": "Cmcm", "share_of_atoms": 0.5, "formation_energy_eV_per_atom": -0.895, "structure_is_from": "the Materials Project"}, {"formula": "ScTa2C3", "space_group": "Immm", "share_of_atoms": 0.5, "formation_energy_eV_per_atom": -0.83, "structure_is_from": "Alexandria"}], "energy_above_that_mixture_meV_per_atom": 65}, "structure": {"cell": {"a": 9.814, "b": 5.68, "c": 13.817, "beta": 104.11}, "sites": [["Sc", "8f", 0.1158, 0.0754, 0.0961], ["Sc", "8f", 0.2131, 0.0885, 0.4038], ["Ta", "8f", 0.0601, 0.4128, 0.9199], ["Ge", "4e", 0, 0.8665, 0.25], ["Ge", "8f", 0.1414, 0.4449, 0.2484], ["C", "4c", 0.25, 0.25, 0], ["C", "8f", 0.0793, 0.2621, 0.5001]], "relaxed_in": "r²SCAN", "before_relaxation": {"source": "a calculated one from the Open Quantum Materials Database", "space_group": "C2/c", "cell": {"a": 9.801, "b": 5.677, "c": 13.915, "beta": 103.86}, "sites": [["Sc", "8f", 0.1151, 0.0758, 0.0952], ["Sc", "8f", 0.2143, 0.0871, 0.4048], ["Ta", "8f", 0.0597, 0.4134, 0.9192], ["Ge", "4e", 0, 0.8726, 0.25], ["Ge", "8f", 0.1452, 0.4351, 0.2486], ["C", "4c", 0.25, 0.25, 0], ["C", "8f", 0.0796, 0.2613, 0.5002]]}}, "notes_on_the_results": {"notes": ["Through its 3 C, each Sc shares edges with 2 Sc and 1 Ta, and corners with 5 Sc (Sc–C–Sc 89 to 180°) and 4 Ta. Through its 3 C, Ta shares edges with 2 Sc and 1 Ta, and corners with 8 Sc and 1 Ta (Ta–C–Ta 180°). That count leaves out Ge.", "No lower state came from starting with parallel or opposed spins."]}, "run_times": {"relaxation_and_ground_state": ["The learned potential PET-MAD, first guess at the structure, which DFT may not use (24 atoms): 10 s on 4 vCPUs (AMD EPYC).", "r²SCAN single point, 12 runs: from 9 s (24 atoms, 100 k-points, spin-polarised, light settings) to 65 s (48 atoms, 48 k-points, spin-polarised, light settings) on 16 vCPUs, summing to 6.1 min.", "r²SCAN relaxation (24 atoms, 120 k-points, 5 steps): 33 s on 16 vCPUs (Intel Xeon).", "r²SCAN single point with band energies (24 atoms, 144 k-points, bands at 164 k-points): 82 s on 16 vCPUs (Intel Xeon).", "r²SCAN single point with density of states (24 atoms, 50 k-points, 400-point k-mesh for the density of states): 26 s on 16 vCPUs (Intel Xeon).", "r²SCAN+SOC single point with density of states (24 atoms, 50 k-points, 400-point k-mesh for the density of states): 1.9 min on 16 vCPUs (Intel Xeon).", "Together these used 2.8 vCPU-hours."]}}